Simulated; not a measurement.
{"formula": "MnGeS4", "space_group": "C2/m", "property": "surface energy and band edges", "of": {"face": "(1 0 0)", "termination": "2 S, with MnGe at 1.34 Å beneath it as cut"}, "method": {"name": "r²SCAN+rVV10 on a slab, with HSE06 for the band edges that are marked so", "program": "dft", "known_error": "Magnets with a gap are untested, and on ten faces of other crystals ionisation energies were on average 0.8 eV too low in r²SCAN and 0.4 eV off in HSE06, and up to 1.7 and 1.1 too low."}, "notes": ["Those differ slightly, which adds to the error of any difference between the runs, and can by itself fail a check.", "The slab was started in the crystal's magnetic order, and no other was tried at the face.", "Layers, chains or molecules can stay where the learned potential left them, with forces under the limit, so the outer atoms' moves are unsure.", "The moments are sizes, for each element's outermost atoms, however deep those lie. Each is within a sphere whose radius is about 0.4 of its atom's shortest bond, so a change in that bond at the face changes the value by that alone.", "The cut breaks no bond between nearest neighbours.", "The slab's atoms weren't shaken in DFT, so any distortion that orders the orbitals at the face may have been missed. In our tests with a U on six faces whose ions have a choice of orbitals, shaking lowered two surface energies, by 12 and 23%.", "The slab is bare and stoichiometric. A learned potential (PET-OMat) chose its cut and starting positions, from which r²SCAN+rVV10 relaxed it, with its middle held. A reconstruction may have been missed.", "The remaining notes are on the crystal's structure and ground state.", "Without a U, the gap in r²SCAN+rVV10 of a compound with moments on an open d shell can be several times too narrow.", "r²SCAN+rVV10 can choose the wrong magnetic order, or give one to a crystal that really has none."], "values": {"surface_energy_J_per_m2": 0.16, "cleavage_energy_meV_per_A2": 19.9, "ionisation_energy_eV": 6.36, "electron_affinity_eV": 5.98, "ionisation_energy_hse06_eV": 6.59, "electron_affinity_hse06_eV": 5.66, "gap_at_face_eV": 0.38, "tensile_surface_stress_averaged_over_directions_N_per_m": 0.1, "outer_atoms_move_out_from_slab_middle_A": {"S": 0.01}, "moment_within_spheres_of_topmost_atoms_μB": {"Mn": 2.97}, "their_moment_within_spheres_in_the_crystal_μB": {"Mn": 2.97}}, "structure": {"cell": {"a": 12.874, "b": 3.387, "c": 5.877, "beta": 116.56}, "sites": [["Mn", "2a", 0, 0, 0], ["Ge", "2d", 0, 0.5, 0.5], ["S", "4i", 0.1171, 0, 0.4422], ["S", "4i", 0.3849, 0, 0.0488]], "relaxed_in": "r²SCAN+rVV10", "starting_structure": "a calculated one from the Alexandria database", "slab": {"atoms": 36, "thickness_A": 17.3, "surface_cell": {"a": 3.39, "b": 11.75, "gamma": 90.0}}}, "ground_state": {"method": "r²SCAN+rVV10", "program": "dft", "energy_above_hull_meV_per_atom": 58, "magnetic_order": "antiferromagnetic"}, "run_times": {"this_property": ["The learned potential PET-OMat, first guess at the structure, which DFT may not use (12 atoms): 13 s on 4 vCPUs (AMD EPYC).", "The learned potential PET-OMat, screening and relaxations of candidate slabs (at most 96 atoms, 15 faces): 3.9 min on 16 vCPUs (Intel Xeon).", "r²SCAN+rVV10 relaxation in a fixed cell, 2 runs (14 k-points, spin-polarised, cell with vacuum, 3 steps): 18 s (24 atoms) and 35 s (36 atoms) on 16 vCPUs (Intel Xeon).", "r²SCAN+rVV10 single point, 4 runs (spin-polarised): from 12 s (12 atoms, 162 k-points) to 30 s (36 atoms, 27 k-points, cell with vacuum) on 16 vCPUs (Intel Xeon), summing to 72 s.", "r²SCAN+rVV10 single point with band energies, 2 runs (spin-polarised): 10 s (12 atoms, 135 k-points, bands at 1 k-point) and 71 s (36 atoms, 27 k-points, bands at 23 k-points, cell with vacuum) on 16 vCPUs (Intel Xeon).", "r²SCAN+rVV10 single point with band energies (12 atoms, 36 k-points, bands at 1 k-point, spin-polarised): 14 s on 4 vCPUs (Intel Xeon).", "HSE06 single point with band energies (12 atoms, 36 k-points, bands at 6 k-points, spin-polarised): 34 s on 16 vCPUs (AMD EPYC).", "PBEsol+U single point, 6 runs (12 atoms, 24 k-points, spin-polarised): 5 to 14 s each on 4 vCPUs (AMD EPYC), summing to 50 s.", "PBEsol+U search for the lowest filling of the orbitals (12 atoms, 24 k-points, spin-polarised, light settings): 12 s on 4 vCPUs (AMD EPYC).", "HSE06 single point with band energies (12 atoms, 36 k-points, bands at 6 k-points, spin-polarised): 3.5 min on 16 vCPUs (AMD EPYC).", "HSE06 single point (24 atoms, 10 k-points, spin-polarised, cell with vacuum): 82 s on 16 vCPUs (Intel Xeon).", "Together these used 3.5 vCPU-hours."]}}